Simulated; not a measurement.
{"formula": "NaNbO3", "space_group": "Pnma", "property": "relaxed structure and formation energy", "method": {"name": "r²SCAN", "program": "dft", "known_error": "On oxides and halides in our tests, it missed measured formation enthalpies by 0.07 eV per atom and volumes by 1% on average. Its competing phases and elements may have used any of our builds. Put on one zero, their energies agreed within 0.13 meV per atom in nine of ten, but about one magnetic run in fifty ended in another state."}, "notes": ["A learned potential took the relaxation's first steps, and DFT finished it. No distortion of lower symmetry was looked for, except any that an order of spins or orbitals brings, so the crystal may be unstable against one.", "The hull is built from a list of measured and predicted phases of these elements, in the same method. Most of those were relaxed by a learned potential and then loosely by DFT, which in a few left the potential's cell as it was.", "In our tests the cohesive energies of 22 transition metals missed by 0.4 eV per atom on average, and a compound carries its elements' errors in proportion.", "A label such as O1 counts that element's sites, in the structure's order.", "The formation energy is relative to bcc Na, bcc Nb and O₂ molecules.", "The gap in r²SCAN is typically 20 to 30% too narrow, by our tests."], "values": {"formation_energy_eV_per_atom": -2.735, "energy_above_hull_meV_per_atom": 7, "cohesive_energy_eV_per_atom": 5.94, "band_gap_eV": 2.51, "gap_is_direct": false, "least_direct_gap_eV": 2.52, "density_g_per_cm3": 4.65, "volume_Å3_per_atom": 11.71, "magnetic_order": "none", "dimensions_of_bonding": 3, "is_polar": false, "nearest_neighbours_Å": {"Nb–O": 1.98, "Na–O": 2.38}, "neighbours": {"Na": "10 O at 2.38 to 3.09 Å [2 more O at 3.25 Å]", "Nb": "6 O at 1.98 Å [NbO₆ octahedron]", "O1": "2 Nb at 1.98 Å (157° apart) and 4 Na (2 at 2.38 to 2.56 and 2 at 3.03 to 3.09 Å)", "O2": "2 Nb at 1.98 Å (156° apart) and 3 Na (1 at 2.40, 1 at 2.69 and 1 at 2.71 Å)"}, "shortest_distances_of_other_pairs_Å": {"Na–Nb": 3.25, "Na–Na": 3.84, "Nb–Nb": 3.88}, "lowest_mixture_of_other_formulas": [{"formula": "Na2Nb4O11", "space_group": "Cc", "share_of_atoms": 0.68, "formation_energy_eV_per_atom": -2.81, "structure_is_from": "the Materials Project"}, {"formula": "Na3NbO4", "space_group": "C2/m", "share_of_atoms": 0.32, "formation_energy_eV_per_atom": -2.438, "structure_is_from": "the Materials Project"}], "energy_above_that_mixture_meV_per_atom": -44}, "measured": ["Measured on NaNbO3 (perovskite, Pbcm): band gap 3.3 eV.", "Measured on NaNbO3 (Pbcm): band gap 3.78 eV (295 K, spectroscopic ellipsometry).", "Measured on NaNbO3 (Pbcm): band gap 3.48 eV.", "Measured on NaNbO3 (Pbcm): density 4.57 g/cm³ (theoretical (X-ray) density).", "Measured on NaNbO3 (natroniobite): density 4.4 g/cm³ (natural mineral).", "Measured on NaNbO3 (natroniobite): density 4.4 g/cm³ (natural mineral, specific gravity).", "Measured on NaNbO3 (Pbcm): formation enthalpy -1315.9 kJ/mol, or -2.7277 eV/atom (298 K).", "Measured on NaNbO3 (Pbcm): formation enthalpy -1315.9 kJ/mol (298 K).", "Measured on NaNbO3 (Pbcm): smallest direct gap 4.45 eV (295 K, spectroscopic ellipsometry).", "Measured on NaNbO3 (Pbcm): volume 11.92 Å³/atom (diffraction).", "Measured on NaNbO3 (Pbcm): volume 11.89 Å³/atom (diffraction)."], "structure": {"cell": {"a": 5.525, "b": 7.773, "c": 5.454}, "sites": [["Na", "4c", 0.0277, 0.25, 0.495], ["Nb", "4a", 0, 0, 0], ["O", "4c", 0.4851, 0.25, 0.5706], ["O", "8d", 0.2117, 0.5362, 0.7106]], "relaxed_in": "r²SCAN", "before_relaxation": {"source": "a calculated one from the Materials Project", "space_group": "Pnma", "cell": {"a": 5.612, "b": 7.909, "c": 5.563}, "sites": [["Na", "4c", 0.0156, 0.25, 0.4992], ["Nb", "4a", 0, 0, 0], ["O", "4c", 0.4886, 0.25, 0.5637], ["O", "8d", 0.2148, 0.5326, 0.7136]]}}, "notes_on_the_results": {"notes": ["Through its 10 O, Na shares faces with 2 Na and 4 Nb, edges with 4 Na and 4 Nb, and corners with 8 Na. Through its 6 O, Nb shares faces with 4 Na, edges with 4 Na, and corners with 6 Nb (Nb–O–Nb 156 to 157°).", "The crystal lies 7 meV per atom above another structure of this formula, a measured one (COD 9013407) in space group R3c. That structure has a formation energy of −2.741 eV per atom and 11.9 Å³ per atom, and is listed with 10 atoms in its primitive cell. On its own mesh of k-points, that structure's gap is 3.3 eV in r²SCAN.", "No moments survive from a start with parallel spins.", "The band gap is indirect, from a point near k = (0.1, 0, 0.13) to Γ. At their nearest, the two edges' k-points lie 0.19 Å⁻¹ apart. The least direct gap lies at Γ. Here k is in the reciprocal axes of the conventional cell."]}, "run_times": {"relaxation_and_ground_state": ["The learned potential PET-MAD, first guess at the structure, which DFT may not use (20 atoms): 13 s on 4 vCPUs (Intel Xeon).", "r²SCAN single point, 2 runs (20 atoms): 13 s (36 k-points, spin-polarised) and 22 s (180 k-points) on 4 vCPUs (Intel Xeon).", "r²SCAN relaxation (20 atoms, 36 k-points, 4 steps): 14 s on 4 vCPUs (Intel Xeon).", "r²SCAN single point with band energies (20 atoms, 36 k-points, bands at 71 k-points): 11 s on 16 vCPUs (Intel Xeon).", "r²SCAN single point with band energies, 2 runs (20 atoms, 36 k-points): 9 s (bands at 10 k-points) and 15 s (bands at 29 k-points) on 4 vCPUs (Intel Xeon).", "Together these used 8.7 vCPU-minutes."]}}